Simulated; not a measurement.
{"title": "SiH₃CH₃(g) + H* → SiH₂CH₃* + H₂(g), at a surface Ge atom next to Si on H-covered Si(001)-2×1", "sort": "exchange with a surface group", "process": "epitaxy on Si from the vapour, or its doping, pretreatment or contamination", "equation": "SiH₃CH₃(g) + H* → SiH₂CH₃* + H₂(g)", "surface": "H-covered Si(001)-2×1: rows of dimers, eight to a cell. Each dangling bond bears H. The site is the two atoms of one dimer (Ge and Si), which each bear H. The step takes place at the first of those two atoms. In the equation, * marks a group on the surface.", "molecules": ["methylsilane"], "series": [{"series": "exchange with a surface group, as the reaction changes (crystal: Si; face: (001)-2×1; cover of the other sites: H; at a surface Ge atom next to Si)", "what_changes": "the reaction", "here": "SiH₃CH₃(g) + H* → SiH₂CH₃* + H₂(g)"}, {"series": "exchange with a surface group, as the site's atoms change (reaction: SiH₃CH₃(g) + H* → SiH₂CH₃* + H₂(g); crystal: Si; face: (001)-2×1; cover of the other sites: H)", "what_changes": "the site's atoms", "here": "at a surface Ge atom next to Si"}], "method": {"slab": "The slab has 7 atomic layers, and was built at the bulk's r²SCAN+rVV10 lattice constants. Its lowest two layers are held, as is the underside's ending of H. The top's reconstruction and cover were chosen, and weren't tested against others. For this record DFT relaxed all but the 64 held atoms of the slab's 160 (GeSi₁₁₁H₄₈), in a periodic cell of 15.37 by 15.37 Å at 90° (2.36 nm²) that is 30 Å high. Any DFT that went into making the slab beforehand, as for its lattice constants, was done in our DFT code, another plane-wave PAW code.", "dft": "Plane-wave PAW DFT in VASP 6.6.1, with a cutoff of 500 eV, the single k-point (0.25, 0.25), Gaussian smearing of 0.02 eV and a dipole correction. Each gas is one molecule in a box, at the same cutoff. The PAW datasets are VASP's C_GW_new, Ge_d, H_GW and Si, whose projectors are applied in real space on slabs. Structures were converged on r²SCAN+rVV10's own forces, to 0.03 eV/Å unless a doubt says otherwise, by our optimiser, in which a learned potential only chooses the next point. Each energy is then a single point from a fresh start, with its total moment held at a whole number. Where a closed shell on a slab had orbitals that polarise easily, or a narrow gap, a start with opposed moments was tried too, and a triplet if that won, if the gap was narrow or, in r²SCAN+rVV10, if one atom had filled and empty levels close together. A molecule with a small gap was tried at other total moments. Other methods began from r²SCAN+rVV10's moments, and on a slab kept an open shell's total. The lowest state is given, and that search can miss a lower one. The values in HSE06-D3(BJ), rev-vdW-DF2 and RPBE are such single points on r²SCAN+rVV10's structures, and not those methods' own minima or saddles. RPBE has no dispersion term, so can put a state that dispersion binds, as it does a large adsorbed molecule, far too high. Short launches in RPBE start each run, seed its spins, and print the charges of r²SCAN+rVV10's orbitals, which they then hold still. Their energies and forces, of which VASP can warn, aren't used.", "search": "Paths were searched with the potential PET-MAD (PET-MAD-S 1.6, learned from r²SCAN without spin), with D3(BJ) added. From 2 choices of reacting atoms it relaxed 112 poses with the bonds half made, tried to climb from 16 of them to saddles, and drove the bonds from 10 other starts, and found 8 paths, repeats included. The choices were of these sorts: the two bonds swap partners; the molecule's Si atom gives one of its own H atoms to the leaving group, and takes the surface's. 3 of the lowest paths were then tried in DFT. The record gives one that runs downhill from the gas if there is one, and otherwise the lowest, preferring those without side reactions. Each saddle has a negative curvature in DFT, and was followed down on both sides. A lower path, or another reaction altogether, may exist. Any barrier between the gas and the path's start wasn't searched for in DFT.", "clusters": "A value “on a cluster” is the slab's in HSE06-D3(BJ), plus the named method's less HSE06-D3(BJ)'s on CH20GeSi5, which is cut from each structure around the reacting atoms, with H on its 11 cut bonds. A gas is its own cluster. Those runs are PySCF's, all-electron and scalar-relativistic (X2C), with density fitting and no counterpoise correction. The functionals are in x2c-TZVPPall with added diffuse functions, and the VV10 and rVV10 terms are evaluated on densities that were converged without them. CCSD(T) is on restricted Hartree–Fock orbitals in x2c-TZVPPall, with a frozen core, and without the empty natural orbitals that MP2 and HSE06 hardly fill. MP2 adds those orbitals and the step to x2c-QZVPPall with diffuse functions, without extrapolating. Whatever the cluster leaves out, such as most of a molecule's binding by dispersion, stays the hybrid's. As a test of the cut, the change from r²SCAN+rVV10 to HSE06-D3(BJ) in the barrier differs by 0.04 eV between cluster and slab, or 2% of that value. In six other cases, ωB97M-V's values on a cluster lay a mean 0.07 eV (6%) from its values on the whole slab in our DFT code, mostly binding more, and 0.19 eV (25%) for one adsorption.", "zero_point_terms": "They are harmonic, from the vibrations of 15 atoms at and around the reacting bonds, with all the others held. Each is for r²SCAN+rVV10's own states, and needn't suit a method whose value is between others. DFT's are from central differences of 0.03 Å, which soften the turning of an X–H, so that a free H₂'s or HF's reads up to about 200i cm⁻¹. "}, "known_errors": ["This sort of step hasn't been checked against measurements. Where 17 of our saddles' energies from the gas were set against experiments, mostly for small molecules on silicon and metals, r²SCAN+rVV10 was off by 0.38 eV on average (70% of their mean size), and too low in 16. On the same structures the error was 0.30 eV (55%) in rev-vdW-DF2, 0.28 eV (51%) in RPBE. These checks, and any counts of repeated searches, are from calculations in our DFT code, another code. On our DFT code's structures for 81 cases, VASP's barriers and energies differed from that code's by a mean 0.016 eV in r²SCAN+rVV10 (1.4% of their mean size), by 0.009 eV or less in HSE06-D3(BJ) and RPBE (under 1%), and by 0.031 eV in rev-vdW-DF2 (3%). In the 38 quickest of 64 cases that were repeated whole, r²SCAN+rVV10's values differed by a median 0.013 eV (1%). But three of those searches ended with another path or site, and had values up to fourfold, or 1.5 eV, apart.", "In 94 random steps of this kind, a second search with two to four times the tries found a path more than 0.1 eV lower, or one with no barrier, in 6, where barriers averaged 1.0 eV. Six slower ones hadn't ended, and neither search can find a mechanism that wasn't among its routes.", "In our DFT code, a finer k-mesh moved barriers and reaction energies by under 0.01 eV on average (under 1%), and by 0.17 eV at most.", "Energies are electronic ones, extrapolated to no smearing, with no zero-point, thermal or entropy terms and no spin–orbit coupling. They hold for this slab and coverage, and the slab's size wasn't varied for this case."], "doubts": ["Some of these results are doubtful; see the notes after them."], "reacting_bonds": {"site_and_mechanism": "the two bonds swap partners", "bonds_to_form": ["Si161–Ge11", "H166–H159"], "bonds_to_break": ["Si161–H166", "Ge11–H159"]}, "outcome": "One saddle was found on the path.", "values": [{"quantity": "barrier", "definition": "The energy of the saddle less that of the path's start.", "eV": {"r²SCAN+rVV10": 2.06, "CCSD(T) on a cluster": 2.4, "HSE06-D3(BJ)": 2.05, "rev-vdW-DF2": 1.83, "RPBE": 1.94, "ωB97M-V on a cluster": 2.3}, "agreement": "The slab's 3 methods with dispersion span 0.23 eV, or 11% of r²SCAN+rVV10's value.", "zero_point_term_to_add_eV": {"r²SCAN+rVV10": -0.05}}, {"quantity": "saddle's energy from the gas", "definition": "The energy of the saddle less that of the reactants apart. It's negative where the saddle lies below the gas's level.", "eV": {"r²SCAN+rVV10": 1.82, "CCSD(T) on a cluster": 2.08, "HSE06-D3(BJ)": 1.7, "rev-vdW-DF2": 1.57, "RPBE": 2.15, "ωB97M-V on a cluster": 1.98}, "agreement": "The slab's 3 methods with dispersion agree on the sign, and span 0.25 eV, or 14% of r²SCAN+rVV10's value. RPBE, without dispersion, has the same sign as r²SCAN+rVV10.", "zero_point_term_to_add_eV": {"r²SCAN+rVV10": -0.02}}, {"quantity": "reverse barrier", "definition": "The energy of the saddle less that of the path's end.", "eV": {"r²SCAN+rVV10": 2.17, "CCSD(T) on a cluster": 2.47, "HSE06-D3(BJ)": 2.17, "rev-vdW-DF2": 2.01, "RPBE": 2.21, "ωB97M-V on a cluster": 2.31}, "agreement": "The slab's 3 methods with dispersion span 0.16 eV, or 7% of r²SCAN+rVV10's value.", "zero_point_term_to_add_eV": {"r²SCAN+rVV10": 0.08}}, {"quantity": "largest rise", "definition": "Each method's own largest rise from one state to a later one, between the reactants and the products, among the states that it calculated. In r²SCAN+rVV10 it's from the path's start to the saddle.", "eV": {"r²SCAN+rVV10": 2.06, "CCSD(T) on a cluster": 2.4, "HSE06-D3(BJ)": 2.05, "rev-vdW-DF2": 1.83, "RPBE": 2.15, "ωB97M-V on a cluster": 2.3}, "agreement": "The slab's 3 methods with dispersion span 0.23 eV, or 11% of r²SCAN+rVV10's value.", "zero_point_term_to_add_eV": {"r²SCAN+rVV10": -0.05}}, {"quantity": "adsorption energy", "definition": "The energy of the path's start less that of the reactants apart. It's negative where the gas binds, before it reacts. Only places near the reacting sites were searched.", "eV": {"r²SCAN+rVV10": -0.25, "CCSD(T) on a cluster": -0.32, "HSE06-D3(BJ)": -0.35, "rev-vdW-DF2": -0.26, "RPBE": 0.21, "ωB97M-V on a cluster": -0.33}, "agreement": "The slab's 3 methods with dispersion agree on the sign, and span 0.10 eV, or 40% of r²SCAN+rVV10's value. RPBE, without dispersion, has the opposite sign to r²SCAN+rVV10.", "zero_point_term_to_add_eV": {"r²SCAN+rVV10": 0.03}}, {"quantity": "reaction energy", "definition": "The energy of the products apart less that of the reactants apart. It's negative where the step releases energy. The surface after was relaxed from this path's end, and may not be in its lowest form.", "eV": {"r²SCAN+rVV10": -0.34, "CCSD(T) on a cluster": -0.35, "HSE06-D3(BJ)": -0.44, "rev-vdW-DF2": -0.4, "RPBE": -0.04, "ωB97M-V on a cluster": -0.31}, "agreement": "The slab's 3 methods with dispersion agree on the sign, and span 0.10 eV, or 29% of r²SCAN+rVV10's value. RPBE, without dispersion, has the same sign as r²SCAN+rVV10.", "zero_point_term_to_add_eV": {"r²SCAN+rVV10": -0.11}}, {"quantity": "reaction energy before anything leaves", "definition": "The energy of the path's end less that of the reactants apart.", "eV": {"r²SCAN+rVV10": -0.35, "CCSD(T) on a cluster": -0.38, "HSE06-D3(BJ)": -0.47, "rev-vdW-DF2": -0.44, "RPBE": -0.06, "ωB97M-V on a cluster": -0.34}, "agreement": "The slab's 3 methods with dispersion agree on the sign, and span 0.12 eV, or 34% of r²SCAN+rVV10's value. RPBE, without dispersion, has the same sign as r²SCAN+rVV10.", "zero_point_term_to_add_eV": {"r²SCAN+rVV10": -0.1}}, {"quantity": "desorption energy of what leaves", "definition": "The energy of the products apart less that of the path's end. It includes the surface's relaxation afterwards, and no barrier to it was searched for.", "eV": {"r²SCAN+rVV10": 0.02, "CCSD(T) on a cluster": 0.03, "HSE06-D3(BJ)": 0.03, "rev-vdW-DF2": 0.03, "RPBE": 0.02, "ωB97M-V on a cluster": 0.03}, "agreement": "The slab's 3 methods with dispersion agree on the sign, and span 0.01 eV.", "zero_point_term_to_add_eV": {"r²SCAN+rVV10": -0.01}}], "rate_constants": {"about": "log₁₀ of rates in s⁻¹ over one saddle at one site, by harmonic transition-state theory. Each takes its method's energies, and r²SCAN+rVV10's quantum vibrations of the atoms that the zero-point terms cover, with those under 50 cm⁻¹ raised to that. The spread is that of the methods with dispersion. It isn't the whole error, since tunnelling, other paths, anharmonic motion and the other atoms' entropy are left out. None is given where a barrier is too low for the theory, or from a molecule that the method binds by under 3kT. They haven't been checked against measurements, and aren't rates of growth or etching.", "tables": [{"of": "From the gas over the saddle. It's for a free site and an ideal gas at 1 Torr, and holds while adsorbed molecules mostly desorb again. None is given where they would mostly fill the site.", "rates": [{"celsius": 400, "log10_per_second": {"r²SCAN+rVV10": -10.5, "CCSD(T) on a cluster": -12.5, "HSE06-D3(BJ)": -9.6, "rev-vdW-DF2": -8.6, "RPBE": -13.0, "ωB97M-V on a cluster": -11.7}, "spread_in_decades": 3.9}, {"celsius": 600, "log10_per_second": {"r²SCAN+rVV10": -7.2, "CCSD(T) on a cluster": -8.7, "HSE06-D3(BJ)": -6.5, "rev-vdW-DF2": -5.7, "RPBE": -9.1, "ωB97M-V on a cluster": -8.1}, "spread_in_decades": 3.0}, {"celsius": 800, "log10_per_second": {"r²SCAN+rVV10": -5.0, "CCSD(T) on a cluster": -6.3, "HSE06-D3(BJ)": -4.5, "rev-vdW-DF2": -3.8, "RPBE": -6.6, "ωB97M-V on a cluster": -5.8}, "spread_in_decades": 2.5}, {"celsius": 1000, "log10_per_second": {"r²SCAN+rVV10": -3.5, "CCSD(T) on a cluster": -4.6, "HSE06-D3(BJ)": -3.1, "rev-vdW-DF2": -2.5, "RPBE": -4.8, "ωB97M-V on a cluster": -4.2}, "spread_in_decades": 2.1}]}, {"of": "From the path's start over the saddle. The molecule can desorb instead, so this doesn't rank gases by how readily they react.", "rates": [{"celsius": 400, "log10_per_second": {"r²SCAN+rVV10": -1.9, "CCSD(T) on a cluster": -4.4, "HSE06-D3(BJ)": -1.8, "rev-vdW-DF2": -0.2, "RPBE": null, "ωB97M-V on a cluster": -3.7}, "spread_in_decades": 4.2}, {"celsius": 600, "log10_per_second": {"r²SCAN+rVV10": null, "CCSD(T) on a cluster": -0.3, "HSE06-D3(BJ)": 1.7, "rev-vdW-DF2": 3.0, "RPBE": null, "ωB97M-V on a cluster": 0.2}}, {"celsius": 800, "log10_per_second": {"r²SCAN+rVV10": null, "CCSD(T) on a cluster": 2.3, "HSE06-D3(BJ)": 3.9, "rev-vdW-DF2": null, "RPBE": null, "ωB97M-V on a cluster": 2.7}}]}]}, "notes": ["A separate search over sites and conformers found no product of this equation alone that lies more than 0.05 eV below this path's.", "HSE06-D3(BJ)'s exact exchange is on VASP's coarser grid (PRECFOCK = Fast). "], "states": {"about": "All of these are r²SCAN+rVV10's, unless a key names another method. An atom's number is its place in the cell, and a bonded neighbour is any atom within about 1.3 times the sum of the covalent radii, which at a saddle can be a mere contact. Energies count from the surface before the step, with any arriving gas far away. An imaginary wavenumber is from DFT's curvature along a direction that the optimiser's model gave, so its size is roughly a lower limit. Stiff vibrations are the harmonic ones above 1300 cm⁻¹, of the atoms around the reacting bonds alone. A slab's gap and edges are those of the whole thin slab at its k-points, surface states and underside included, so they aren't the material's own. Those points omit Γ, so they can overstate even the slab's gap, and serve only to compare states. Where a molecule has no bound empty level, its LUMO is a state of its box. The dipole is the whole cell's, and is positive where its positive end is on top. Bader's charges are left out where their basins were doubtful, and on a slab with covalent bonds between like atoms, where their signs can mislead. Hirshfeld's are on another scale, and are usually several times smaller. ", "in_order": [{"state": "the surface before the step", "is": "a minimum", "lengths_Å": {"Ge11–H159": 1.54}, "stiff_vibrations_per_cm": [2063, 2121, 2159], "bonded_neighbours_Å": {"Ge11": "H159 1.54, Si23 2.39, Si27 2.39, Si12 2.45", "H159": "Ge11 1.54"}, "hirshfeld_charges_e": {"Ge11": 0.05, "H159": -0.06}, "gap_eV": {"r²SCAN+rVV10": 1.98, "HSE06-D3(BJ)": 2.42}, "band_edges_from_the_vacuum_eV": {"r²SCAN+rVV10": {"highest_filled": -5.38, "lowest_empty": -3.4}, "HSE06-D3(BJ)": {"highest_filled": -5.62, "lowest_empty": -3.2}}, "dipole_e_Å": 0.21}, {"state": "the arriving gas", "is": "a molecule of SiCH₆", "lengths_Å": {"Si161–H166": 1.48}, "stiff_vibrations_per_cm": [1450, 1452, 2215, 2216, 2217, 3029, 3113, 3115], "bonded_neighbours_Å": {"Si161": "H168 1.48, H167 1.48, H166 1.48, C162 1.87", "H166": "Si161 1.48"}, "hirshfeld_charges_e": {"Si161": 0.32, "H166": -0.08}, "homo_lumo_gap_eV": {"r²SCAN+rVV10": 8.02, "HSE06-D3(BJ)": 8.32}}, {"state": "the path's start", "is": "a minimum", "energy_eV": -0.25, "lengths_Å": {"Si161–Ge11": 4.1, "H166–H159": 2.82, "Si161–H166": 1.49, "Ge11–H159": 1.54}, "bonded_neighbours_Å": {"Ge11": "H159 1.54, Si23 2.39, Si27 2.39, Si12 2.44", "H159": "Ge11 1.54", "Si161": "H167 1.48, H166 1.49, H168 1.49, C162 1.87", "H166": "Si161 1.49"}, "hirshfeld_charges_e": {"Ge11": 0.06, "H159": -0.05, "Si161": 0.3, "H166": -0.08}, "gap_eV": {"r²SCAN+rVV10": 1.98, "HSE06-D3(BJ)": 2.41}, "dipole_e_Å": 0.3}, {"state": "the saddle", "is": "a saddle", "energy_eV": 1.82, "lengths_Å": {"Si161–Ge11": 3.77, "H166–H159": 0.8, "Si161–H166": 2.09, "Ge11–H159": 2.41}, "angles_deg": {"H166–Si161–Ge11": 58, "H159–Ge11–Si161": 36, "Si161–H166–H159": 95, "Ge11–H159–H166": 171}, "imaginary_wavenumber_per_cm": 308, "bonded_neighbours_Å": {"Ge11": "Si23 2.44, Si27 2.44, Si12 2.49", "H159": "H166 0.80", "Si161": "H168 1.47, H167 1.47, H154 1.66, C162 1.86", "H166": "H159 0.80"}, "hirshfeld_charges_e": {"Ge11": -0.08, "H159": 0.0, "Si161": 0.38, "H166": -0.01}, "gap_eV": {"r²SCAN+rVV10": 1.35, "HSE06-D3(BJ)": 1.72}, "dipole_e_Å": 0.83, "other_bonds_since_the_reactants": "H154–Si161 formed"}, {"state": "the path's end", "is": "a minimum", "energy_eV": -0.35, "lengths_Å": {"Si161–Ge11": 2.38, "H166–H159": 0.74, "Si161–H166": 5.62, "Ge11–H159": 5.75}, "bonded_neighbours_Å": {"Ge11": "Si161 2.38, Si23 2.40, Si27 2.40, Si12 2.45", "H159": "H166 0.74", "Si161": "H167 1.49, H168 1.49, C162 1.87, Ge11 2.38", "H166": "H159 0.74"}, "hirshfeld_charges_e": {"Ge11": -0.01, "H159": 0.0, "Si161": 0.25, "H166": 0.0}, "gap_eV": {"r²SCAN+rVV10": 1.98, "HSE06-D3(BJ)": 2.41}, "dipole_e_Å": 0.36}, {"state": "the surface after the step", "is": "a minimum", "lengths_Å": {"Si161–Ge11": 2.38}, "bonded_neighbours_Å": {"Ge11": "Si161 2.38, Si23 2.40, Si27 2.40, Si12 2.45", "Si161": "H167 1.49, H168 1.49, C162 1.87, Ge11 2.38"}, "hirshfeld_charges_e": {"Ge11": -0.01, "Si161": 0.25}, "gap_eV": {"r²SCAN+rVV10": 1.98, "HSE06-D3(BJ)": 2.41}, "band_edges_from_the_vacuum_eV": {"r²SCAN+rVV10": {"highest_filled": -5.27, "lowest_empty": -3.29}, "HSE06-D3(BJ)": {"highest_filled": -5.52, "lowest_empty": -3.11}}, "dipole_e_Å": 0.36}, {"state": "the leaving gas", "is": "a molecule of H₂", "lengths_Å": {"H166–H159": 0.74}, "stiff_vibrations_per_cm": [4377], "bonded_neighbours_Å": {"H159": "H166 0.74", "H166": "H159 0.74"}, "hirshfeld_charges_e": {"H159": 0.0, "H166": 0.0}, "homo_lumo_gap_eV": {"r²SCAN+rVV10": 10.86, "HSE06-D3(BJ)": 11.46}}]}, "structures": {"about": "Positions in Å of the reacting groups and the atoms that hold them, with the vacuum along +z. The slab is periodic in its plane, so two bonded atoms may be printed a cell apart. The minima and saddles are r²SCAN+rVV10's.", "the path's start": "Ge11 8.42 7.68 15.02; Si12 10.86 7.69 14.98; Si23 7.80 5.74 13.76; Si27 7.79 9.63 13.77; H154 3.61 7.66 16.37; H159 7.90 7.66 16.46; Si161 5.77 9.05 17.83; C162 4.33 9.76 18.78; H163 3.38 9.46 18.32; H164 4.34 9.41 19.81; H165 4.37 10.85 18.79; H166 7.06 9.52 18.41; H167 5.75 7.57 17.86; H168 5.74 9.49 16.40", "the saddle": "Ge11 8.30 7.69 15.34; Si12 10.77 7.69 15.01; Si23 7.83 5.84 13.81; Si27 7.83 9.53 13.81; H154 3.52 7.69 16.31; H159 7.24 7.84 17.49; Si161 4.97 7.80 17.11; C162 4.21 8.06 18.79; H163 3.14 8.27 18.72; H164 4.35 7.16 19.40; H165 4.69 8.90 19.30; H166 6.78 7.90 18.15; H167 5.46 6.47 16.71; H168 5.50 8.97 16.38", "the path's end": "Ge11 8.39 7.69 15.05; Si12 10.84 7.69 14.98; Si23 7.79 5.75 13.76; Si27 7.80 9.62 13.75; H154 3.64 7.68 16.38; H159 12.62 6.74 18.83; Si161 7.53 7.79 17.26; C162 8.65 8.80 18.37; H163 8.21 8.90 19.37; H164 9.63 8.32 18.48; H165 8.81 9.80 17.97; H166 12.52 6.20 19.33; H167 7.39 6.40 17.79; H168 6.18 8.39 17.19"}, "notes_on_the_results": {"doubts": ["DFT gives the path's end an imaginary vibration, of 211i cm⁻¹, so it may be no true minimum."]}, "run_times": ["relaxations with the learned potential PET-MAD and D3(BJ) (160 atoms): 31 s on 8 vCPUs (AMD EPYC).", "search for the step's paths with the learned potential PET-MAD and D3(BJ) (168 atoms): 4,262 s on 16 vCPUs (Intel Xeon).", "search for the lowest product with the learned potential PET-MAD and D3(BJ) (168 atoms): 446 s on 16 vCPUs (AMD EPYC).", "single points of a molecule or a capped cluster in HSE06-D3(BJ), ωB97M-V, r²SCAN+rVV10, in a triple-zeta basis, in PySCF, 7 runs (2 to 27 atoms): 8 to 333 s each on 8 vCPUs (AMD EPYC, Intel Xeon).", "CCSD(T) of a molecule or a capped cluster in a triple-zeta basis, with MP2 in a quadruple-zeta one, in PySCF, 3 runs (2 to 19 atoms): 5 to 416 s each on 8 vCPUs (AMD EPYC, Intel Xeon).", "CCSD(T) of a molecule or a capped cluster in a triple-zeta basis, with MP2 in a quadruple-zeta one, in PySCF, 4 runs (25 to 27 atoms): 586 to 1,050 s each on 16 vCPUs (AMD EPYC, Intel Xeon)."]}